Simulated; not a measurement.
{"formula": "Na2Cu(C5O5)2·6H2O", "space_group": "P-1", "property": "orbital make-up of the electronic states", "method": {"name": "r²SCAN+rVV10, with Löwdin's projections of the states", "program": "our DFT code", "known_error": "In our tests on 61 crystals, our DFT code and VASP agreed within 0.05 eV on a centre and 1 point on a share nine times in ten, but another choice of orbitals often changes a share by 10 to 60% of itself, and typically moves a centre by 0.1 eV, or by 0.3 for an early metal's d and 0.7 for a metal's p."}, "notes": ["Our DFT code projects the states on free atoms' orbitals, made orthogonal by Löwdin's method, and our own script averages over energy, so counts and shares are approximate.", "A shell's centre is the mean energy of the middle 80% of its filled states, over all its element's atoms, and its marks are the means around their 10% and 90% points. Its count includes its share of the bonds, so a formally empty shell has one too.", "Energies are from the valence-band top, and states are counted down to −12 eV. A shell may have gaps between its marks, so its centre is a mean and needn't be a level. Weight in a distant band can pull a mark far out, and the centre too.", "The shares of the highest filled and the lowest empty state are means over any states that are degenerate with them. Those within 0.3 eV can differ, since a flatter band nearby can outweigh that state.", "The rest of the states lies in shells that aren't named, such as most elements' outer s, or in no orbital, as between the atoms. Most metals' empty p shells aren't projected on, so their neighbours' counts and shares take in part of that weight.", "The remaining notes are on the crystal's structure and ground state.", "r²SCAN binds monovalent Cu in oxides too weakly against divalent Cu and the metal, by about 0.1 eV for each Cu atom in our test against measurement. So it makes Cu₂O unstable against CuO and Cu, though the real one is stable.", "Without a U, the gap in r²SCAN+rVV10 of a compound with moments on an open d shell can be several times too narrow.", "r²SCAN+rVV10 can choose the wrong magnetic order, or give one to a crystal that really has none."], "caution": "Some of these results are doubtful; see the notes after them.", "values": {"filled_shells": {"Cu 3d": {"electrons_per_atom": 9.2, "centre_eV": -2.2, "lower_mark_eV": -4.8, "upper_mark_eV": -0.9}, "H 1s": {"electrons_per_atom": 0.4, "centre_eV": -7.82, "lower_mark_eV": -9.4, "upper_mark_eV": -4.7}, "C 2p": {"electrons_per_atom": 2.2, "centre_eV": -6.57, "lower_mark_eV": -11.1, "upper_mark_eV": -1.6}, "O 2p": {"electrons_per_atom": 4.8, "centre_eV": -4.35, "lower_mark_eV": -8.2, "upper_mark_eV": -1.1}}, "shares_within_0.3_eV_of_the_valence_band_top_percent": {"O 2p": 64, "C 2p": 21, "Cu 3d": 10, "the rest": 4}, "shares_within_0.3_eV_of_the_conduction_band_bottom_percent": {"Cu 3d": 64, "O 2p": 26, "C 2p": 3, "the rest": 6}, "shares_of_the_highest_filled_state_percent": {"O 2p": 69, "C 2p": 26, "Cu 3d": 2, "the rest": 3}, "shares_of_the_lowest_empty_state_percent": {"Cu 3d": 65, "O 2p": 25, "C 2p": 4, "H 1s": 1, "the rest": 6}, "other_spins_edge_below_the_valence_band_top_eV": 0.01, "other_spins_edge_above_the_conduction_band_bottom_eV": 0.62, "top_and_bottom_have_opposite_spins": false}, "structure": {"cell": {"a": 6.142, "b": 7.966, "c": 8.753, "alpha": 84.11, "beta": 83.09, "gamma": 70.05}, "sites": [["Na", "2i", 0.2551, 0.0003, 0.422], ["Cu", "1a", 0, 0, 0], ["H", "2i", 0.1558, 0.7666, 0.7114], ["H", "2i", 0.1822, 0.6919, 0.5502], ["H", "2i", 0.3093, 0.1584, 0.9327], ["H", "2i", 0.2683, 0.1714, 0.6949], ["H", "2i", 0.3142, 0.2895, 0.5475], ["H", "2i", 0.4203, 0.9524, 0.8748], ["C", "2i", 0.1984, 0.6363, 0.047], ["C", "2i", 0.2049, 0.6797, 0.2036], ["C", "2i", 0.2611, 0.5111, 0.301], ["C", "2i", 0.2716, 0.4442, 0.0398], ["C", "2i", 0.3099, 0.3644, 0.1975], ["O", "2i", 0.1304, 0.8026, 0.604], ["O", "2i", 0.1389, 0.7522, 0.9361], ["O", "2i", 0.1653, 0.8333, 0.2426], ["O", "2i", 0.2673, 0.4965, 0.4427], ["O", "2i", 0.2782, 0.0475, 0.9119], ["O", "2i", 0.2964, 0.3616, 0.922], ["O", "2i", 0.3484, 0.1666, 0.5927], ["O", "2i", 0.3729, 0.2017, 0.2351]], "relaxed_in": "r²SCAN+rVV10", "starting_structure": "a measured one from the Crystallography Open Database"}, "ground_state": {"method": "r²SCAN+rVV10", "program": "our DFT code", "energy_above_hull_meV_per_atom": 167, "magnetic_order": "ferromagnetic", "kind_of_order_is_decided_in_this_method": false}, "notes_on_the_results": {"notes": ["What a shell has below the lowest energy that is counted, as in the 2s bands of N, O and F, is left out, so its count can be short. That limit may run through a band here, so the marks and centres of C 2p may depend on it.", "The remaining notes are on the crystal's structure and ground state.", "Its volume ends 5% smaller than in the measured structure from which it began.", "The magnetic order is undecided, since the lowest states are too close to rank with confidence."]}, "run_times": {"this_property": ["Our DFT code, r²SCAN+rVV10 single point with density of states (41 atoms, 60 k-points, 560-point k-mesh for the density of states, spin-polarised): 3.1 min on 16 vCPUs (AMD EPYC)."]}}